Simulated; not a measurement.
{"formula": "CsPbScCl6", "space_group": "P312", "property": "band gap", "method": {"name": "HSE06, without phonons or spin–orbit coupling, but for the values that name the coupling", "program": "dft", "known_error": "In our tests on ten halides of Tl or Pb, HSE06 without spin–orbit coupling missed the measured gap by 0.3 eV on average, either way."}, "notes": ["HSE06's band edges were sought on its k-mesh, at points where the ground state's bands lie at or near their edges, and where its own levels pointed to a narrower gap. So a place that symmetry doesn't fix is usually taken from those bands, and is only rough.", "The change that spin–orbit coupling makes to the gap is from HSE06 made self-consistent with it.", "In our tests on five halides of Tl or Pb, HSE06's gap with the coupling was 0.4 to 1.0 eV narrower than the measured one.", "Coordinates of k are in the reciprocal axes of the conventional cell."], "structure": {"cell": {"a": 7.099, "c": 7.287}, "sites": [["Cs", "1a", 0, 0, 0], ["Pb", "1d", "1/3", "2/3", 0.5], ["Sc", "1f", "2/3", "1/3", 0.5], ["Cl", "6l", 0.3917, 0.0399, 0.7018]], "relaxed_in": "r²SCAN+rVV10", "starting_structure": "a calculated one from the Alexandria database"}, "values": {"band_gap_eV": 4.98, "gap_type": "indirect", "valence_top_at": "near k = (0.33, 0.33, 0.37)", "conduction_bottom_at": "near k = (0.17, 0.17, 0.08)", "least_direct_gap_eV": 5.01, "least_direct_gap_at": "near k = (0.37, 0.25, 0.37)", "band_gap_with_spin_orbit_eV": 4.53, "gap_type_with_spin_orbit": "direct, or nearly so", "least_direct_gap_with_spin_orbit_eV": 4.53}, "ground_state": {"method": "r²SCAN+rVV10", "program": "dft", "energy_above_hull_meV_per_atom": 65, "band_gap_eV": 3.99, "band_gap_with_spin_orbit_eV": 3.8, "magnetic_order": "none"}, "run_times": {"this_property": ["HSE06 single point with band energies, 2 runs (9 atoms, 3×3×3 k-mesh): 22 s (bands at 3 k-points) and 23 s (bands at 6 k-points) on 16 vCPUs.", "HSE06+SOC single point with band energies (9 atoms, 3×3×3 k-mesh, bands at 3 k-points): 9.9 min on 16 vCPUs (Intel Xeon).", "Together these used 2.8 vCPU-hours."]}}